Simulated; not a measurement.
{"defect": "a vacancy of O", "passivant": "Cl", "place": "5.2 Å into the amorphous Al₂O₃ from interface 1, bixbyite In₂O₃(001) under amorphous Al₂O₃", "stack": "amorphous Al₂O₃ on bixbyite In₂O₃(001)", "series": ["the passivants of one O vacancy (at O181, a vacancy of O) in a stack of amorphous Al₂O₃ on bixbyite In₂O₃(001), by the passivant", "Cl at the O vacancy of amorphous Al₂O₃ in a stack of amorphous Al₂O₃ on bixbyite In₂O₃(001), by its depth at interface 1, bixbyite In₂O₃(001) under amorphous Al₂O₃"], "model": "The clean cell has 230 atoms and is 10.2 × 10.2 Å in the plane. It repeats 15 Å of bixbyite In₂O₃ and 12 Å of amorphous Al₂O₃, with no vacuum. The periodic stack has 15 Å of bixbyite In₂O₃(001), at its own lattice, and 12 Å of amorphous Al₂O₃, with two abrupt interfaces and no hydrogen. The glass was melted and quenched between the crystal's faces, with springs to keep the crystal whole, on the learned potential NEP89, and then annealed on the learned potential PET-MAD, while a restraint kept the layers from polarising along the normal. This one was chosen from 8 that r²SCAN relaxed, by their energies, gaps, built-in fields and odd coordinations. r²SCAN aged it by keeping whichever of 140 local disturbances lowered it, and relaxed its atoms and its period. It is one model of many possible local structures. The disorder of so small a cell leaves a built-in field of about 0.5 V/nm in the film, in HSE06, which shifts its levels with depth.", "method": "Plane-wave PAW DFT in our DFT code, with waves that fade out about a cutoff of 510 eV and end at 561, the one k-point (¼, ¼, ¼) and 0.01 eV of Gaussian smearing. The meta-GGA r²SCAN and the screened hybrid HSE06 each relaxed all the atoms, at a fixed lattice. The learned potential PET-MAD, which knows no charge, relaxed 58 starts of the bare defect and 48 with the passivant, and proposed their forms. Rough neutral single points, and then the relaxed states' orbitals, suggested which charges could be stable with the Fermi level between about -0.2 and 4.2 eV on HSE06's scale below. No charge past ±4 was tried, nor past ±2 in a cell that differs from the clean one only by an O atom or an added H. r²SCAN relaxed the likeliest forms, and any that were built by rule, with the charge +2, +1 or 0 when bare and +1 or 0 with the passivant. In each charge that the bare defect or the passivated one held, it also relaxed any new form among the lowest two that another learned potential found from those forms and 32 or more distortions. For the bare and the passivated defect that search had two rounds, whose starts and forms are counted together, repeats included. The second had more and other distortions, and handed up to twice as many forms to r²SCAN. In the end, in the model of the images, one Gaussian and its dipole were replaced, unless that gave a lower energy, by three Gaussian charges of either sign, at the defect's centre and 4 Å above and below it, which add up to its own and are fitted to the far atoms' potential. The forms were then ranked again. HSE06 relaxed the lowest of them, and further starts. Each charge's lowest state was then solved again with a free spin and a search for lower electronic states. A charge counts only if it stays at the defect, and its periodic images are removed by this study's own solution of Komsa and Pasquarello's model for layered dielectrics. The single points are only of the charges that HSE06 holds. So small a cell can't show a shallow level. A layer's band edges are calculated apart, in the same functional on a k-mesh, and lined up by the potential at its inner atoms. They are the bulk material's, and lack a thin layer's confinement, though a monolayer's are those of the lone sheet. A crystal's have r²SCAN's shift from spin–orbit coupling, which nothing else has, and a glass's lie in the tails of its bands. No energy has vibrations or temperature.", "known_errors": "Against 10 measured activation energies of H₂'s reaction with dangling bonds and of the H's loss, with zero-point terms, HSE06 was 0.35 eV off on average (16% of their size). That missed our marks, but beat predicting no change between like cases. The others' mean misses were: HISS 0.36 eV (17%), r²SCAN 0.39 eV (18%). At the Si and Ge of a channel, its barriers counted from H₂ in the gas were on average 0.33 eV too low (21%), and its energies to free an H atom 0.48 eV too high (18%). Some of the measured barriers count from H₂ dissolved in the oxide, which could move that first error by 0.1 eV (6%) either way. Those are all in Si, SiGe, SiC or SiO₂, and no other material's, passivant's or step's energy was checked. r²SCAN's anharmonic X–H stretches were on average 2.6% from 12 measured ones, some of them on free surfaces. That failed our check, as it did no better between like cases than predicting no change. Against 10 measured levels of dangling bonds at Si and SiC under SiO₂, HSE06 was 0.58 eV off on average (28% of the gap). That failed our check, as it did no better between like cases than predicting no change. On Si its +1/0 levels were on average 0.31 eV too low (28%), and its 0/−1 levels 0.13 eV too high (12%). On SiC those of a C adatom over a second-layer C, which may not be the measured centre, were 2.01 eV too high (62%). Against 46 measured levels of main-group defects in bulk crystals, placed in the middle of such stacks' channels, HSE06 gave a value for 43, and was 0.13 eV off on average (7% of the gap). That missed our marks, but beat predicting no change between like cases. Against 24 measured levels of transition metals placed likewise, HSE06 was 0.18 eV off on average (13% of the gap). That passed our check. Against 9 measured levels in insulators, which are less surely assigned, HSE06 gave a value for 7, and was 0.54 eV off on average (8% of the insulator's calculated gap), mostly too low. That missed our marks, but beat predicting no change between like cases. Against 36 measured valence offsets at insulators, HSE06 was 0.73 eV off on average (36% of their size), mostly too low. That missed our marks, but beat predicting no change between like cases. HSE06's isotropic hyperfine couplings were a median of 22% from 9 measured ones. That missed our marks, but beat predicting no change between like cases. A 4×4 k-mesh moved r²SCAN's formation energies of seven defects by up to 0.03 eV (about 1%) in a stack on Si that is 12 Å wide, and a Si vacancy's by 0.18 eV (about 5%) in one of 11 Å. The search for forms had one round unless the method says two, and it can miss a lower one, above all in a glass. After one round, a harder search put some charge over 0.1 eV lower in r²SCAN in 18 of 70 random defects, by 0.55 eV on average (19% of those formation energies) and up to 1.3. After two, a third round did so in 8 of 50 others, by 0.47 eV on average (23% of those formation energies) and up to 1.0. A state with fewer than two unpaired electrons had our DFT code's light search for lower electronic states, and its standard one lowered none of 180 such states. In 139 defects, VASP's r²SCAN levels on the same structures differed by 0.02 eV on average (0.8% of the first layer's HSE06 gap). In 73 cases drawn at random, a wider search from another seed found a passivated form over 0.1 eV lower in r²SCAN for 21, by up to 3.44 eV (74% of its binding energy). In 69 cases, VASP's r²SCAN binding energy on the same structures differed by 0.03 eV on average (0.5%).", "notes": ["Where a charge has rebonded, that goes into its binding and reaction energies too.", "Bare: In HSE06's charge +1 every held start rebonded, so that the defect left the site at which it was made, or spread into the glass. A level to a charge that stayed includes that rearrangement, which needn't be undone when the carrier returns.", "Bare: In r²SCAN charge +2 lies 2.63 eV lower, by its relaxation alone, once the defect has moved to a site nearby, which isn't counted here.", "Bare: No vacancy was annealed. An ionic glass can close up around an ionised one, so charge +2 may reach lower forms, which would raise its levels. In two bulk cells of amorphous IGZO, anneals gained 0.5 to 0.9 eV, though much of that may have been the glass's own ageing.", "Bare: The defect may have further levels in its own layer's wider gap, since a charge whose orbital lies in the bands of bixbyite In₂O₃ can't be kept on it here.", "Bare: At a level outside the gap of bixbyite In₂O₃, one of the two charges would in time give its carrier to those bands. It stays at the defect here, since this thin cell's gap is wider or its own atoms hold it.", "With the passivant: Other charges were tried only in r²SCAN, which gave none that HSE06 took up. This cell can't show a shallow level.", "With the passivant: The defect may have further levels in its own layer's wider gap, since a charge whose orbital lies in the bands of bixbyite In₂O₃ can't be kept on it here.", "Bare: In a separate study of the same states, a cell of twice the area moved HSE06's level +2/+1 by +0.70 eV (27% of the gap). So the levels aren't converged to better than that."], "conventions": "Edges, levels and orbitals count from each functional's own valence edge of bixbyite In₂O₃, where that layer comes nearest to the bare defect. A built-in field makes that edge vary with depth, which moves any energy that changes the charge. A binding energy is what it takes to remove the passivant, and a reaction energy is negative where passivation gives energy off. An energy at an edge or at mid-gap has the Fermi level there in bixbyite In₂O₃, and each defect in its lowest held charge. Atoms keep their numbers in the clean stack, added ones follow those, and z runs across the layers. Each near atom is at its periodic image nearest the defect, so a bond may cross the cell's edge. An IAO charge is an atom's charge in our DFT code's intrinsic atomic orbitals.", "band_edges_eV": {"HSE06": {"bixbyite In₂O₃": {"valence": 0.0, "conduction": 2.6}, "amorphous Al₂O₃": {"valence": 0.04, "conduction": 5.48}}, "HISS": {"bixbyite In₂O₃": {"valence": 0.0, "conduction": 3.55}, "amorphous Al₂O₃": {"valence": -0.04, "conduction": 6.47}}, "TASK": {"bixbyite In₂O₃": {"valence": 0.0, "conduction": 2.67}, "amorphous Al₂O₃": {"valence": 0.1, "conduction": 6.22}}, "r²SCAN": {"bixbyite In₂O₃": {"valence": 0.0, "conduction": 1.67}, "amorphous Al₂O₃": {"valence": 0.15, "conduction": 4.53}}, "G₀W₀ from HSE06, in the bulk crystal, on HSE06's scale, with no like correction to the defect's levels": {"known_error": "G₀W₀'s edges aren't shown to be better than the hybrids'.", "bixbyite In₂O₃": {"valence": -0.86, "conduction": 2.54}}}, "binding_energy_eV": {"against a free Cl atom": {"with both in charge +1": {"HSE06": 3.27, "HISS": 3.53}, "at the conduction edge": {"HSE06": 3.27, "HISS": 3.53, "r²SCAN": 3.98}}}, "effect on the gap of bixbyite In₂O₃": {"bare, it has a deep level in the gap, with a charge that has rebonded; with the passivant, it has the charge +1 across the gap, as a fixed charge or an ionised donor": ["HSE06", "HISS"], "bare, it has the charge +2 across the gap, as a fixed charge or an ionised donor; with the passivant, it has the charge +1 across the gap, as a fixed charge or an ionised donor": ["r²SCAN"]}, "lowest_held_charges_as_the_Fermi_level_rises_through_that_gap": {"bare": {"HSE06": ["+2", "+1"], "HISS": ["+2", "+1"], "TASK": ["+2", "+1"], "r²SCAN": ["+2"]}, "passivated": {"HSE06": ["+1"], "HISS": ["+1"], "r²SCAN": ["+1"]}}, "charge_transition_levels_eV": {"bare": {"+1/0": {"HSE06": 4.03, "HISS": 4.77, "TASK": 3.57}}, "passivated": "No deep level was found."}, "agreement_of_the_functionals": {"spread_of_the_binding_energy_at_mid-gap": "0.70 eV, or 29% of HSE06's binding energy", "all_give_the_reaction_with_the_elements_one_sign": true, "all_give_one_effect_on_the_gap": false}, "bare_at_mid-gap_in_HSE06": [{"charge": "+2", "net_spin_moment_mu_B": 0, "atoms": [{"atom": "Al136", "bonds_angstrom": {"O120": 1.716, "O184": 1.764, "O197": 1.784, "O199": 1.887}, "bond_angles_degrees": [87.5, 90.4, 105.2, 116.2, 120.7, 121.4], "iao_charge": 1.4, "iao_charge_in_the_clean_stack": 1.37}, {"atom": "Al158", "bonds_angstrom": {"O196": 1.748, "O178": 1.795, "O183": 1.804, "O119": 1.904}, "bond_angles_degrees": [79.2, 84.6, 108.7, 117.6, 126.1, 137.5], "iao_charge": 1.37, "iao_charge_in_the_clean_stack": 1.36}, {"atom": "Al163", "bonds_angstrom": {"O182": 1.684, "O229": 1.747, "O200": 1.786, "O195": 1.865}, "bond_angles_degrees": [86.6, 104.4, 109.0, 109.3, 120.1, 128.1], "iao_charge_in_the_clean_stack": 1.35}, {"atom": "Al142", "bonds_angstrom": {"O112": 1.726, "O175": 1.761, "O177": 1.801, "O109": 1.891}, "bond_angles_degrees": [82.8, 90.3, 105.0, 105.4, 118.9, 135.8], "iao_charge": 1.29, "iao_charge_in_the_clean_stack": 1.31}, {"atom": "O195", "bonds_angstrom": {"Al122": 1.828, "Al145": 1.862, "Al163": 1.865}, "bond_angles_degrees": [85.0, 113.3, 122.8], "iao_charge": -0.88}], "distances_across_the_defect_angstrom": {"Al136–Al158": 3.85, "Al136–Al163": 4.91, "Al158–Al163": 5.14}, "new_bonds_angstrom": {"O109–Al142": 1.89, "O116–Al160": 2.17, "O119–Al158": 1.9, "Al136–O199": 1.89, "Al153–O215": 2.01, "Al163–O195": 1.87}, "broken_bonds_angstrom": {"Al142–O195": 2.75}, "largest_move_of_a_host_atom_angstrom": {"within 5 Å": 1.27, "beyond": 0.66}, "included_correction_for_periodic_images_eV": 0.44}], "passivated_in_HSE06": [{"charge": "+1", "net_spin_moment_mu_B": 0, "atoms": [{"atom": "Cl231", "bonds_angstrom": {"Al136": 2.242, "Al163": 2.254, "Al158": 2.591}, "bond_angles_degrees": [105.8, 122.0, 132.1], "iao_charge": -0.08}, {"atom": "Al156", "bonds_angstrom": {"O117": 1.757, "O171": 1.808, "O206": 1.825, "O199": 1.841}, "bond_angles_degrees": [88.5, 96.7, 104.4, 107.2, 116.5, 143.3], "iao_charge": 1.34, "iao_charge_in_the_clean_stack": 1.31}, {"atom": "O180", "bonds_angstrom": {"Al133": 1.841, "Al158": 1.849, "Al121": 1.858}, "bond_angles_degrees": [98.9, 107.4, 134.5], "iao_charge_in_the_clean_stack": -0.88}], "new_bonds_angstrom": {"Al136–Cl231": 2.24, "Al163–Cl231": 2.25}, "broken_bonds_angstrom": {"Al156–O180": 2.8}, "largest_move_of_a_host_atom_angstrom": {"within 5 Å": 0.88, "beyond": 0.41}, "included_correction_for_periodic_images_eV": 0.08, "near_atoms_angstrom": {"Cl231": [0.0, 0.0, 0.0], "Al136": [0.49, -1.87], "Al163": [-1.35, -0.03, 1.81], "Al158": [1.1, 1.94, -1.31], "O183": [-0.7, 1.84, -1.91], "O229": [-0.24, 1.12, 2.55], "O178": [2.18, 0.56, -1.84], "O200": [-1.39, -1.78, 1.94], "O120": [0.27, -1.19], "O215": [-2.89, -0.08], "O197": [2.17, -2.1, -0.51], "O222": [2.73, 0.15], "O196": [1.65, 2.58, 0.28], "O184": [-0.84, -2.92, -0.59], "Al157": [1.48, 0.58], "Al153": [-2.46, 1.23, -1.73], "O209": [1.09, -1.3, 2.79], "O180": [2.11, 3.28, -2.1], "O199": [1.02, -3.87, -2.14], "Al133": [3.01, 3.88, -0.61], "Al121": [2.63, 2.66, -3.78], "O171": [-0.37, 4.35, -3.06], "O206": [0.62, -3.46, -4.82], "Al156": [1.03, -4.85, -3.71], "O117": [1.96, 4.15, -4.64]}}], "higher_forms_with_the_passivant": {"charge +1": {"r²SCAN": [{"eV_higher": 0.27, "net_spin_moment_mu_B": 0, "new_bonds_angstrom": {"O119–Al158": 2.01, "Al136–O199": 2.02, "Al136–Cl231": 2.31, "Al158–Cl231": 2.35, "Al163–Cl231": 2.26}}, {"eV_higher": 0.5, "net_spin_moment_mu_B": 0, "new_bonds_angstrom": {"O119–Al158": 2.14, "Al136–Cl231": 2.24, "Al158–Cl231": 2.3, "Al163–O195": 2.01}}]}}, "charges_tried_and_not_held_with_the_passivant": {"r²SCAN": {"0": "an electron lay in the stack's own empty states, wholly or in part"}}, "run_times": ["r²SCAN relaxation in our DFT code, 22 runs (229 to 230 atoms): 50 to 397 s each on 16 vCPUs (AMD EPYC, AMD EPYC 9755, Intel Xeon, Intel Xeon 6975P-C).", "search of the defect's forms with the learned potential PET-MAD, 4 runs (229 to 230 atoms): 212 to 614 s each on 16 vCPUs (AMD EPYC, Intel Xeon).", "r²SCAN single point with a search for lower states in our DFT code, 4 runs (229 to 230 atoms): 100 to 310 s each on 16 vCPUs (AMD EPYC, AMD EPYC 9755).", "r²SCAN rough single points on the proposed forms in our DFT code, 8 runs (229 to 230 atoms): 37 to 254 s each on 16 vCPUs (AMD EPYC, Intel Xeon).", "relaxations with a learned potential, and not DFT, 6 runs (229 to 230 atoms): 7 to 16 s each on one shared H100.", "HSE06 relaxation in our DFT code, 2 runs (230 atoms): 186 to 305 s each on 16 vCPUs (AMD EPYC, Intel Xeon).", "HSE06 single point with a search for lower states in our DFT code, 2 runs (230 atoms): 371 to 621 s each on 32 vCPUs (AMD EPYC).", "HSE06 relaxation in our DFT code, 5 runs (229 atoms): 13 to 32 s each on one H200.", "HSE06 single point with a search for lower states in our DFT code, 3 runs (229 atoms): 26 to 37 s each on one H200.", "HISS single point with a search for lower states in our DFT code, 3 runs (229 atoms): 40 to 56 s each on one H200.", "HISS single point with a search for lower states in our DFT code, 2 runs (230 atoms): 462 to 1,222 s each on 32 vCPUs (AMD EPYC, AMD EPYC 9755).", "TASK single point with a search for lower states in our DFT code, 4 runs (229 to 230 atoms): 89 to 226 s each on 16 vCPUs (AMD EPYC, Intel Xeon)."]}